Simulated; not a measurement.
{"formula": "Ca2AuO2Cl", "space_group": "R-3m", "property": "band gap", "method": {"name": "HSE06, without phonons or spin–orbit coupling, but for the values that name the coupling", "program": "dft", "known_error": "In our tests on crystals other than halides to which it gave 4 to 6 eV, HSE06 missed 14 measured band gaps by 0.4 eV on average, nearly always too narrow, and 28 edges of absorption by as much, either way."}, "notes": ["The change that spin–orbit coupling makes to the gap is from HSE06 made self-consistent with it.", "Coordinates of k are in the reciprocal axes of the conventional cell."], "structure": {"cell": {"a": 3.757, "c": 27.787}, "sites": [["Ca", "6c", 0, 0, 0.2404], ["Au", "3a", 0, 0, 0], ["O", "6c", 0, 0, 0.0725], ["Cl", "3b", 0, 0, 0.5]], "relaxed_in": "r²SCAN", "starting_structure": "a calculated one, made by putting other elements into a structure from the Materials Project or the Crystallography Open Database and relaxing it with the learned potential PET-OMat"}, "values": {"band_gap_eV": 4.03, "gap_type": "direct", "valence_top_at": "zone-boundary point k = (0.5, 0, 0.5)", "conduction_bottom_at": "zone-boundary point k = (0.5, 0, 0.5)", "least_direct_gap_eV": 4.03, "band_gap_with_spin_orbit_eV": 3.71, "least_direct_gap_with_spin_orbit_eV": 3.71}, "ground_state": {"method": "r²SCAN", "program": "dft", "energy_above_hull_meV_per_atom": 0, "band_gap_eV": 3.33, "band_gap_with_spin_orbit_eV": 3.06, "magnetic_order": "none"}, "notes_on_the_results": {"notes": ["The valence bands are as high at a point near k = (0.4, 0.2, 0.5), to within 0.01 eV."]}, "run_times": {"this_property": ["HSE06 single point with band energies, 3 runs (6 atoms): from 7 s (49 k-points, bands at 2 k-points) to 10 s (50 k-points, bands at 2 k-points) on 16 vCPUs (Intel Xeon), summing to 25 s.", "HSE06+SOC single point with band energies (6 atoms, 49 k-points, bands at 2 k-points): 65 s on 16 vCPUs (Intel Xeon).", "Together these used 24 vCPU-minutes."]}}